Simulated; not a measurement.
{"fragment": "Ru(cod)(CO)3", "formula": "RuC11H12O3", "covered_by": "CO*, 12 in the cell, or 7.5 a nm²", "abbreviations": {"cod": "1,5-cyclooctadiene, C8H12"}, "face": "Ru(0001)", "about": "Part of a network of reactions for the thermal atomic layer deposition of Ru on itself. The slab was cut from the crystal at rev-vdW-DF2's lattice (a = 2.711, c = 4.276 Å), and is 6.4 Å thick, with its lowest 50% of atoms held. In rev-vdW-DF2's tests of this slab with Cl, CO and an adatom, a finer k-mesh than the energies' moved an energy of adsorption by up to 0.01 eV (0.5%), a wider cell (where the site was the same) by 0.01 eV (0.6%), and more held layers by 0.07 eV (3.3%), where the percentages are of those energies' mean size.", "method": "Plane-wave PAW DFT in our DFT code. rev-vdW-DF2 made the structures and vibrations, from starts that learned potentials proposed, and r²SCAN+rVV10, optB88-vdW and RPBE are single points on those structures. optB88-vdW is close kin to rev-vdW-DF2, so their agreement shows little. RPBE has no dispersion, so it binds large fragments too weakly, to the slab and to each other. A star marks what is adsorbed. Energies are electronic, with no zero-point energy unless they say so. PET-MAD ran with D3 dispersion. The slab is Ru100, with its lowest 50 atoms held, in a cell of 1.59 nm² by 25 Å, with a dipole correction. Its k-mesh is 2×2 shifted for structures and 3×3 shifted for energies, which are extrapolated from a Gaussian smearing of 0.2 eV. Each energy had a search for lower electronic states. rev-vdW-DF2's also tested for a magnet, and the other methods have spin only where it found one. In a bond or a structure the slab's atoms are marked (s) and the layer's (l), and z is from the slab's highest atom under the layer alone. Atoms count as bonded within 1.22 times the sum of their covalent radii plus 0.1 Å, and hollows of different stacking aren't told apart. Wavenumbers are with the slab held still, so by the reduced mass the stretch of a bond to one of its atoms is too low, by up to about half where that atom is much the lighter. The layer is held still too, so the stretch of a heavy atom's bond to one of its light atoms can be several times too low. The layer's copies are spectators, and whatever the equation names is added to them. Every structure has that same count, which stay whole on the slab but are arranged anew, and its energy is taken against the layer alone, as its own search arranged it, which needn't be the lowest way. What is added can squeeze the spectators into the rest of a small cell, which can cost more than on a wide face at this coverage. Only a metal atom that is added, bare or in a complex, may bond to spectators, and not if one of its ligands is their like. Any other bond to one counts as another species, and so as another step. Whether such a layer would form, or last at a process's temperature, isn't tested here.", "the_layer_alone_in_rev-vdW-DF2": {"copies_by_their_bonds": {"C to 1 Ru": 9, "C to 3 Ru": 3}}, "known_errors": ["Against 9 binding energies of H, O and small molecules on Ru, Rh and Ir, derived from measurements, the mean absolute error was 0.33 eV (29% of the mean size) in rev-vdW-DF2, 0.49 (43%) in r²SCAN+rVV10, 0.33 (29%) in optB88-vdW and 0.29 (25%) in RPBE. In rev-vdW-DF2, all of them were too strong. RPBE's error is mostly that of NH₃ and two alkanes, which it binds too weakly or not at all. In rev-vdW-DF2, 7 differences between them of over 0.2 eV (0.61 on average) were 25% off, and 100% had the right sign. So rev-vdW-DF2 missed our pass mark (0.2 eV and 25%, with differences under 50% off and 85% right in sign). Trends between faces are barely tested. No measured case had a halogen, a precursor or a large ligand, or was on Mo or a compound.", "In all 26 whole reactions that were checked against tabulated enthalpies (of metal halides, carbonyls and RuO₄), all four methods put the way from the gaseous precursor to the film too far uphill, by a mean 1.6 to 1.9 eV a molecule (47% to 57% of the mean size). Their spread doesn't show this error, and how it's shared among the steps is unknown.", "That check is of clean faces. Among spectators only two values were checked, water's binding among O on Ru and CO's barrier to burning among O on Rh (with 0.44 of a layer, against the measured 0.5), and the mean absolute error was 0.18 eV (20% of the mean size) in rev-vdW-DF2, 0.33 (37%) in r²SCAN+rVV10, 0.18 (21%) in optB88-vdW and 0.27 (30%) in RPBE. These are too few for a pass.", "A lower arrangement may exist. A fragment that is no step's reactant has seldom had such a start.", "Of 161 random states and tops on covered faces, a search twice as long from another seed found one lower by over 0.1 eV for 29 (18%), by 1.12 eV at most, and only a higher one for 25. It found one for 1 of the 2 that had none.", "In 14 random cases with no spin in the narrower cells, VASP's r²SCAN+rVV10 gave the saddles' heights over their two ends within 0.008 eV of this program's on average (1.0% of their mean size), and 0.04 eV at worst."], "search": "The learned potential PET-MAD relaxed 56 starts, and then 48 changes to the lowest. The starts brought the free molecule down onto the layer or into a hole in it, or took its poses from the clean face, so a lower form may lie behind a barrier. Another learned potential relaxed the lowest again. DFT relaxed 5 of the proposed structures. The given state is from one that was taken from the path of a step.", "reaction": "Ru(cod)(CO)3(g) → Ru(cod)(CO)3*", "its_energy_eV": {"covered": {"rev-vdW-DF2": -3.63, "r²SCAN+rVV10": -4.17, "optB88-vdW": -3.28, "RPBE": 0.88, "range": "5.05 eV, 169% of their mean size (0.89 eV without RPBE)", "signs": "differ, but only by RPBE's"}, "clean": {"rev-vdW-DF2": -4.11, "r²SCAN+rVV10": -4.78, "optB88-vdW": -3.94, "RPBE": -1.34}}, "rise_from_the_clean_face_eV": {"rev-vdW-DF2": 0.48, "r²SCAN+rVV10": 0.61, "optB88-vdW": 0.66, "RPBE": 2.21, "range": "1.73 eV, 175% of their mean size (0.18 eV without RPBE)", "signs": "agree"}, "entrance": "PET-MAD pressed the molecule through the layer onto the slab and lifted it off in several ways, and DFT relaxed only the highest point of the lowest one or two, with the height of its centre held and springs that keep its bonds from stretching far, which can raise it. A point whose layer then moved by over 0.8 Å is passed over, so the easiest way in may be lower. It lay 3.7 Å from the slab, and at -0.24 eV against the free molecule in rev-vdW-DF2. So no clear barrier over the gas was seen, but the potential may hide one further in. The layer moved by up to 0.4 Å in that relaxation, so a point further in may lie higher.", "in_rev-vdW-DF2": {"bonded": "Ru to 3 Ru; C to 3 Ru (×2); O to 1 Ru; C to 2 Ru", "bonded_on_the_clean_face": "Ru to 2 Ru; C to 3 Ru (×2); C to 2 Ru; O to 1 Ru", "bonds_to_the_slab_Å": {"Ru1–Ru(s)": [2.84, 2.9, 3.12], "C22–Ru(s)": [2.04, 2.05, 2.11], "C24–Ru(s)": [2.27, 2.39, 2.45], "O25–Ru(s)": [2.18], "C26–Ru(s)": [1.99, 2.03]}, "own_bonds_Å": {"Ru1–C2": 2.24, "Ru1–C4": 2.28, "C2–C4": 1.4, "C4–C6": 1.51, "C6–C9": 1.54, "Ru1–C12": 2.31, "C9–C12": 1.5, "Ru1–C14": 2.23, "C12–C14": 1.4, "C14–C16": 1.52, "C2–C19": 1.51, "C16–C19": 1.54, "Ru1–O23": 2.17, "C22–O23": 1.25, "Ru1–C24": 1.92, "C24–O25": 1.23, "Ru1–O27": 2.35, "C26–O27": 1.22}, "bader_charge_e": -0.59, "bader_charges_e": {"Ru1": 0.79, "C2": -0.09, "C4": -0.08, "C6": 0.05, "C9": 0.05, "C12": -0.09, "C14": -0.09, "C16": 0.05, "C19": 0.05, "C22": 0.44, "O23": -1.05, "C24": 0.52, "O25": -1.07, "C26": 0.56, "O27": -1.09}, "work_function_eV": {"the_layer_alone": 6.45, "with_it": 5.58}, "wavenumbers_cm-1": "59 64 69 83 95 124 126 171 178 199 231 233 244 266 280 285 287 332 346 351 359 380 397 401 418 441 452 481 490 512 517 551 673 679 769 792 819 825 853 862 883 958 971 983 997 1008 1050 1086 1146 1163 1172 1208 1221 1235 1282 1292 1317 1335 1344 1371 1415 1425 1428 1440 1459 1477 1491 1501 1586 2834 2919 2921 2924 2952 2958 2996 3003 3018 3020 3054 3065", "to_the_nearest_spectators_Å": ["H11–O(l) 2.32", "H18–O(l) 2.73", "C22–C(l) 2.77"], "structure_Å": "Ru1 0.00 0.00 2.46; C2 0.51 0.24 4.63; H3 1.24 1.05 4.60; C4 -0.84 0.58 4.50; H5 -1.08 1.64 4.35; C6 -1.96 -0.30 5.02; H7 -2.78 0.34 5.38; H8 -1.59 -0.87 5.89; C9 -2.52 -1.25 3.95; H10 -2.96 -2.16 4.41; H11 -3.35 -0.76 3.42; C12 -1.51 -1.69 2.94; H13 -1.96 -2.04 2.00; C14 -0.20 -2.10 3.19; H15 0.29 -2.70 2.39; C16 0.35 -2.31 4.59; H17 -0.47 -2.67 5.22; H18 1.08 -3.13 4.54; C19 1.02 -1.06 5.19; H20 0.89 -1.06 6.29; H21 2.10 -1.11 5.01; C22 1.04 2.22 1.31; O23 0.93 1.96 2.52; C24 -1.61 0.73 1.72; O25 -2.70 1.22 2.04; C26 2.46 -0.70 1.42; O27 2.27 -0.56 2.62; Ru(s) -1.55 -0.94 -0.07; Ru(s) 1.08 -0.99 -0.03; Ru(s) -0.29 1.37 0.00; Ru(s) 2.49 1.44 -0.01; Ru(s) 1.11 3.81 0.02; Ru(s) -2.97 1.42 -0.12; Ru(s) 3.84 -0.96 0.02; O(l) -5.43 -0.22 2.53; O(l) 2.34 -4.55 2.57; C(l) 3.80 2.15 1.42"}, "notes_on_the_results": {"doubts": ["Ru(cod)(CO)3* has a ligand that touches its Ru only by another atom than the usual C, which is 2.71 Å away.", "Ru(cod)(CO)3* has a ligand that touches its Ru only by another atom than the usual C, which is 2.76 Å away.", "Ru(cod)(CO)3* on the clean face has a ligand that touches its Ru only by another atom than the usual C, which is 2.65 Å away.", "Ru(cod)(CO)3* on the clean face has a ligand that touches its Ru only by another atom than the usual C, which is 2.76 Å away."]}, "run_times": ["a search for a fragment's layers with the learned potential PET-MAD (162 atoms): 6,387 s on 16 vCPUs (Intel Xeon).", "anneals by molecular dynamics, and relaxations with a learned potential, and not DFT (124 atoms): 108 s on one shared H100.", "relaxations with a learned potential, and not DFT, 2 runs (124 to 151 atoms): 2 s each on one shared H100.", "rev-vdW-DF2 relaxation of a slab in our DFT code, 9 runs (124 to 151 atoms): 232 to 1,184 s each on 16 vCPUs (AMD EPYC, Intel Xeon).", "rev-vdW-DF2 single point on a slab in our DFT code, with a search for lower electronic states, 4 runs (124 to 151 atoms): 62 to 3,045 s each on 16 vCPUs (AMD EPYC, Intel Xeon).", "a search for a fragment's poses with the learned potential PET-MAD (127 atoms): 1,693 s on 16 vCPUs (Intel Xeon).", "a search for a fragment's poses among spectators with the learned potential PET-MAD (151 atoms): 2,486 s on 16 vCPUs (Intel Xeon).", "r²SCAN+rVV10 single point on a slab in our DFT code, with a search for lower electronic states, 3 runs (124 to 151 atoms): 342 to 626 s each on 16 vCPUs (AMD EPYC, Intel Xeon).", "optB88-vdW single point on a slab in our DFT code, with a search for lower electronic states, 3 runs (124 to 151 atoms): 107 to 284 s each on 16 vCPUs (AMD EPYC, Intel Xeon).", "RPBE single point on a slab in our DFT code, with a search for lower electronic states, 3 runs (124 to 151 atoms): 110 to 328 s each on 16 vCPUs (AMD EPYC, Intel Xeon).", "rev-vdW-DF2 force constants of an adsorbate by finite differences in our DFT code, 5 runs (151 atoms): 1,285 to 3,758 s each on 16 vCPUs (AMD EPYC, Intel Xeon).", "rev-vdW-DF2 relaxation with a molecule's height held in our DFT code, with the learned potential PET-MAD choosing the steps, 2 runs (151 atoms): 1,148 to 4,982 s each on 16 vCPUs (AMD EPYC, Intel Xeon).", "a run of our DFT code that needed more memory, 2 runs (124 to 151 atoms): 261 to 525 s each on 16 vCPUs (AMD EPYC, Intel Xeon).", "rev-vdW-DF2 single point on a slab in our DFT code, with a search for lower electronic states, 2 runs (124 to 151 atoms): 513 to 1,498 s each on 32 vCPUs (AMD EPYC).", "r²SCAN+rVV10 single point on a slab in our DFT code, with a search for lower electronic states (151 atoms): 817 s on 32 vCPUs (AMD EPYC).", "optB88-vdW single point on a slab in our DFT code, with a search for lower electronic states (151 atoms): 2,237 s on 32 vCPUs (Intel Xeon).", "RPBE single point on a slab in our DFT code, with a search for lower electronic states (151 atoms): 1,027 s on 32 vCPUs (Intel Xeon)."]}